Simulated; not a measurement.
{"formula": "HfP2O6F2", "space_group": "P-3m1", "property": "lattice thermal conductivity", "of": {"temperature_K": 600}, "method": {"name": "the phonons' Boltzmann equation with three-phonon, four-phonon and isotope scattering, and wave-like tunnelling between branches, on forces from r²SCAN+rVV10", "program": "The DFT code, phono3py 4.13 and FourPhonon 1.3, with our own scripts for the force constants", "known_error": "In our tests near 300 K, some in PBEsol, crystals that were too anharmonic for this method or had imaginary modes came out at 0.3 to 4 times the measured value."}, "notes": ["The crystal is taken as perfectly ordered, and any mixing of its elements on one kind of site, as in a solid solution, would usually lower the conductivity, and greatly if their masses differ widely.", "Wavevectors q are in the reciprocal axes of the conventional cell.", "The values leave out spin–orbit coupling.", "The remaining notes are on the crystal's structure and ground state.", "The gap in r²SCAN+rVV10 is typically 20 to 30% too narrow, by our tests."], "caution": "Some of these results are doubtful; see the notes after them.", "values": {"conductivity_W_per_m_K": null}, "structure": {"cell": {"a": 5.431, "c": 5.721}, "sites": [["Hf", "1a", 0, 0, 0], ["P", "2d", "1/3", "2/3", 0.275], ["O", "6i", 0.1788, 0.8212, 0.2051], ["F", "2d", "1/3", "2/3", 0.5457]], "relaxed_in": "r²SCAN+rVV10", "starting_structure": "a calculated one, made by putting other elements into a structure from the Materials Project or the Crystallography Open Database and relaxing it with the learned potential PET-OMat"}, "ground_state": {"method": "r²SCAN+rVV10", "program": "dft", "energy_above_hull_meV_per_atom": 0, "magnetic_order": "none"}, "notes_on_the_results": {"notes": ["The conductivity isn't settled, since the calculation gives its phonons a mean width of 33.6% of their frequencies, counting none as over 100%, which is too wide for the method, whose limit is 8%. That width may be the method's error, since the crystal has stiff bonds, with phonons up to 1315 cm⁻¹, and where such bonds swing, as in a molecular ion, this method can overstate four-phonon scattering. Without four-phonon scattering, whose calculated rates are unsure once they are so high, the mean width would be 7.6%. The fitted force constants give no imaginary phonon.", "Much of the heat would pass by tunnelling between modes, which this method overestimates in a crystal of weakly bound layers, chains or molecules. The solution itself came to 1.20 W/(m K), as a mean over directions. That and the figures below may be far off, and count as no values. In our tests, crystals that were too anharmonic mostly came out at 0.4 to 0.9 times their measured conductivities, but CuI at 4 times. The force constants were fitted to the forces in 92 randomly displaced supercells, with Born charges found by perturbation theory with r²SCAN.", "By direction, the solution came to 1.26 W/(m K) in the plane of a and b, and 1.08 along c. The lowest isn't settled, since much of it is tunnelling between modes, which this method overestimates across weakly bound layers or chains.", "The heat capacity is 2.68 MJ/(m³ K). In displacements as large as classical thermal motion's, the cubic forces are 19% of the harmonic ones. The strongest bonds set that figure, which says little of a loosely held atom. Over all the modes, most of which carry little heat, the phonons' widths are on average 33.6% of their frequencies, and would be 7.6% without four-phonon scattering. Four-phonon collisions make 62% of the scattering of those that carry the heat.", "Half of the heat is carried by phonons below 122 cm⁻¹, and nine tenths below 587, in a spectrum that reaches 1315 and whose widest gap runs from 600 to 892. Half is carried by free paths of over 0.24 nm, in modes that hold 7.1% of the heat capacity. Half is carried by phonons that are faster than 2.0 km/s, and half by those that live longer than 0.17 ps. These medians follow whichever modes still carry the heat, so more scattering can raise them.", "By frequency, in steps of 200 cm⁻¹ from zero, the shares of the heat are 55, 25, 12, 0, 1, 1 and 6%. By branch, counted from the lowest at each wavevector, the first 6 carry 10, 6, 14, 6, 11 and 4%, and the other 27 together 49%.", "These are the 8 modes with the largest shares of the heat on this mesh of 729 wavevectors, each with its number of equivalent wavevectors, its frequency, speed and lifetime, and their joint share: branch 1 at q = (1/9, 0, 0), ×6, 18 cm⁻¹, 2.4 km/s, 1.3 ps, 2.4%; branch 5 at q = (1/9, 1/9, 2/9), ×12, 83 cm⁻¹, 3.5 km/s, 0.41 ps, 1.9%; branch 5 at q = (1/9, 1/9, 0), ×6, 81 cm⁻¹, 4.5 km/s, 0.38 ps, 1.8%; branch 1 at q = (0, 0, 1/9), ×2, 15 cm⁻¹, 2.2 km/s, 3.7 ps, 1.6%; branch 5 at q = (1/9, 0, 0), ×6, 52 cm⁻¹, 6.1 km/s, 0.12 ps, 1.4%; branch 3 at q = (1/9, 2/9, 1/9), ×12, 66 cm⁻¹, 2.7 km/s, 0.50 ps, 1.4%; branch 3 at q = (1/9, 2/9, 1/3), ×12, 73 cm⁻¹, 3.2 km/s, 0.31 ps, 1.2%; branch 3 at q = (1/9, 2/9, 2/9), ×12, 69 cm⁻¹, 3.1 km/s, 0.33 ps, 1.2%. The modes nearest Γ also stand for the longer waves that the mesh misses, so their shares, and those of the lowest frequencies, depend on the mesh. The four-phonon rates are sampled at random, so the lifetime and share of a mode that is scattered mostly that way can be far off.", "It would be 67% higher without four-phonon scattering, the same with one isotope of each element, and the same by relaxation times. Tunnelling between modes gives 88% of it, or 1.1 W/(m K), which is left out of the shares of the heat above. In grains of 100 nm, whose walls scatter every phonon, it is 1.20 W/(m K), or 100% as much. Of the heat in those grains, tunnelling aside, half is carried below 124 cm⁻¹ and nine tenths below 587, and the lowest three branches carry 31%. Tunnelling isn't calculated again for the mean values without four-phonon scattering, with one isotope of each element and in grains, but is held at 1.1 W/(m K).", "By the fitted force constants, the lowest optical mode at Γ is 21 cm⁻¹, with 79% of its kinetic energy on O and 14% on F; and the lowest mode of the waves that double the cell, at L, is 24 cm⁻¹, with 47% of its kinetic energy on Hf, 25% on F and 22% on O. Under 40 cm⁻¹ the fit can be off by tens of cm⁻¹, and can hide a weak instability.", "At 600 K its phonons are strongly damped. Heat then also shifts their frequencies, which is left out, and can change the value by a third or more. The widths and the four-phonon share may be too high, and the conductivity too low, since the crystal has stiff bonds, with phonons up to 1315 cm⁻¹, and where such bonds swing, as in a molecular ion, this method can overstate four-phonon scattering.", "In its harmonic spectrum, by frozen waves, a mode at Γ or on the zone's boundary is too soft, beside the calculation's noise, to be sure of its frequency or that it's real."]}, "run_times": {"this_property": ["Drawing of randomly displaced supercells: 1 s on 4 vCPUs (AMD EPYC).", "r²SCAN+rVV10 single point, 76 runs: from 6 s (44 atoms, 2×2×2 k-mesh) to 16 s (55 atoms, 12 k-points) on 16 vCPUs (AMD EPYC), summing to 14 min.", "r²SCAN+rVV10 single point, 20 runs: from 14 s to 20 s (both of those: 33 atoms, 12 k-points) on 4 vCPUs (AMD EPYC), summing to 5.5 min.", "r²SCAN DFPT permittivity and Born charges with their ground state (11 atoms, 72 k-points, further k-points of its own for the field's response): 12 s on 16 vCPUs (AMD EPYC).", "phono3py and FourPhonon, phonon Boltzmann transport with three-phonon scattering and randomly sampled four-phonon processes, after a fit of force constants to given forces (11 atoms, 729 three-phonon q-points): 3.8 min on 16 vCPUs (Intel Xeon).", "Together these used 5.2 vCPU-hours."]}}